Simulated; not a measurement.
{"formula": "As2SeS2", "space_group": "P2_1/c", "property": "orbital make-up of the electronic states", "method": {"name": "r²SCAN+rVV10, with Löwdin's projections of the states", "program": "our DFT code", "known_error": "In our tests on 61 crystals, our DFT code and VASP agreed within 0.05 eV on a centre and 1 point on a share nine times in ten, but another choice of orbitals often changes a share by 10 to 60% of itself, and typically moves a centre by 0.1 eV, or by 0.3 for an early metal's d and 0.7 for a metal's p."}, "notes": ["Our DFT code projects the states on free atoms' orbitals, made orthogonal by Löwdin's method, and our own script averages over energy, so counts and shares are approximate.", "A shell's centre is the mean energy of the middle 80% of its filled states, over all its element's atoms, and its marks are the means around their 10% and 90% points. Its count includes its share of the bonds, so a formally empty shell has one too.", "Energies are from the valence-band top, and states are counted down to −17 eV. A shell may have gaps between its marks, so its centre is a mean and needn't be a level. Weight in a distant band can pull a mark far out, and the centre too.", "The shares of the highest filled and the lowest empty state are means over any states that are degenerate with them. Those within 0.3 eV can differ, since a flatter band nearby can outweigh that state.", "The rest of the states lies in shells that aren't named, such as most elements' outer s, or in no orbital, as between the atoms.", "These states are calculated without spin–orbit coupling, which would split Se 4p.", "The remaining notes are on the crystal's structure and ground state.", "The gap in r²SCAN+rVV10 is typically 20 to 30% too narrow, by our tests."], "caution": "The crystal's structure or ground state is in some doubt; see the notes after the results.", "structure": {"cell": {"a": 4.483, "b": 9.458, "c": 11.921, "beta": 107.48}, "sites": [["As", "4e", 0.053, 0.1288, 0.2785], ["As", "4e", 0.2881, 0.673, 0.9833], ["Se", "4e", 0.1802, 0.0825, 0.6633], ["S", "4e", 0.0602, 0.7044, 0.5987], ["S", "4e", 0.3688, 0.6313, 0.3831]], "relaxed_in": "r²SCAN+rVV10", "starting_structure": "a calculated one from the Alexandria database"}, "values": {"filled_shells": {"As 4s": {"electrons_per_atom": 1.8, "centre_eV": -10.37, "lower_mark_eV": -15.1, "upper_mark_eV": -2.6}, "As 4p": {"electrons_per_atom": 2.8, "centre_eV": null, "lower_mark_eV": null, "upper_mark_eV": -1.4}, "Se 4p": {"electrons_per_atom": 4.3, "centre_eV": -2.67, "lower_mark_eV": -6.6, "upper_mark_eV": -0.7}, "S 3p": {"electrons_per_atom": 4.4, "centre_eV": -2.74, "lower_mark_eV": -6.9, "upper_mark_eV": -0.6}}, "shares_within_0.3_eV_of_the_valence_band_top_percent": {"S 3p": 58, "Se 4p": 20, "As 4p": 13, "As 4s": 7, "the rest": 2}, "shares_within_0.3_eV_of_the_conduction_band_bottom_percent": {"As 4p": 42, "Se 4p": 27, "S 3p": 15, "As 4s": 7, "the rest": 8}, "shares_of_the_highest_filled_state_percent": {"S 3p": 70, "As 4p": 11, "Se 4p": 10, "As 4s": 7, "the rest": 2}, "shares_of_the_lowest_empty_state_percent": {"As 4p": 41, "Se 4p": 28, "S 3p": 15, "As 4s": 8, "the rest": 8}}, "ground_state": {"method": "r²SCAN+rVV10", "program": "our DFT code", "energy_above_hull_meV_per_atom": 20, "magnetic_order": "none"}, "notes_on_the_results": {"notes": ["Part of As 4p lies far down, among the s bands, which pull its lower mark down to −12.0 eV, and can pull its centre too, which comes out at −4.40 eV, so neither is given as a value.", "The remaining notes are on the crystal's structure and ground state.", "The crystal lies 20 meV per atom above another structure of this formula, one from our own calculations in space group P2_1/c too but with its atoms arranged differently."]}, "run_times": {"this_property": ["Our DFT code, r²SCAN+rVV10 single point with density of states (20 atoms, 54 k-points, 390-point k-mesh for the density of states): 72 s on 16 vCPUs (AMD EPYC)."]}}